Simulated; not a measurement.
{"formula": "Tl2MnSnF6", "space_group": "R-3", "property": "relaxed structure and formation energy", "method": {"name": "r²SCAN+U (U = 1.7 eV on Mn)", "program": "our DFT code", "known_error": "On oxides and halides with a U in our tests, it missed measured formation enthalpies by 0.03 eV per atom and volumes by 1% on average. Its competing phases and elements may have used any of our builds. Put on one zero, their energies agreed within 0.13 meV per atom in nine of ten, but about one magnetic run in fifty ended in another state."}, "notes": ["A learned potential took the relaxation's first steps, and DFT finished it. No distortion of lower symmetry was looked for, except any that an order of spins or orbitals brings, so the crystal may be unstable against one.", "The values with spin–orbit coupling rest on a further run, with no atom moved and the spins started along c. All the others leave it out. In our tests on six compounds, our DFT code and VASP differed by 0.01 eV per atom on average in the coupling's effect on the formation energy.", "The hull is built from a list of measured and predicted phases of these elements, in the same method. Most of those were relaxed by a learned potential and then loosely by DFT, which in a few left the potential's cell as it was.", "The energies of the metals with a U, and of O₂, F₂ and Cl₂, each have a shift that is fitted to measured formation enthalpies.", "In our tests on fluorides of Cr and Co, the method favoured the metal's higher valence by about 0.2 eV per metal atom, which bears on the energy above the hull.", "Through its 9 F, Tl shares faces with 1 Mn and 1 Sn, edges with 6 Tl, 3 Mn and 3 Sn, and corners with 6 Tl. Through its 6 F, Mn shares faces with 2 Tl, edges with 6 Tl, and corners with 6 Sn. Through its 6 F, Sn shares faces with 2 Tl, edges with 6 Tl, and corners with 6 Mn.", "The formation energy is relative to hcp Tl, Mn's fitted energy, grey Sn and F₂'s fitted energy.", "Our list of phases has no other structure of this formula, so none was compared.", "Its gap is called direct or indirect in the zone of the magnetic cell, which is twice as large as the crystal's primitive cell and folds its bands.", "In our tests on five chlorides and bromides, the gap in r²SCAN with a U was up to 1.5 eV too narrow. We have tested no fluoride, whose gap may be several eV too narrow.", "With spin–orbit coupling a gap in r²SCAN+U is usually too narrow, so it needn't be nearer the real one than the gap without.", "r²SCAN+U can choose the wrong magnetic order, or give one to a crystal that really has none."], "structure": {"cell": {"a": 6.375, "c": 14.838}, "sites": [["Tl", "6c", 0, 0, 0.2428], ["Mn", "3a", 0, 0, 0], ["Sn", "3b", 0, 0, 0.5], ["F", "18f", 0.0313, 0.4606, 0.7515]], "relaxed_in": "r²SCAN+U (U = 1.7 eV on Mn)", "before_relaxation": {"source": "a calculated one from the Alexandria database", "space_group": "R-3", "cell": {"a": 6.424, "c": 15.31}, "sites": [["Tl", "6c", 0, 0, 0.2452], ["Mn", "3a", 0, 0, 0], ["Sn", "3b", 0, 0, 0.5], ["F", "18f", 0.0246, 0.4569, 0.7483]]}}, "values": {"formation_energy_eV_per_atom": -2.336, "energy_above_hull_meV_per_atom": 80, "band_gap_eV": 2.39, "gap_is_direct": false, "least_direct_gap_eV": 2.54, "density_g_per_cm3": 6.64, "volume_Å3_per_atom": 17.41, "magnetic_order": "antiferromagnetic", "kind_of_order_is_decided_in_this_method": true, "net_moment_μB_per_formula_unit": 0.0, "formation_energy_with_spin_orbit_eV_per_atom": -2.293, "band_gap_with_spin_orbit_eV": 2.2, "dimensions_of_bonding": 3, "is_polar": false, "nearest_neighbours_Å": {"Mn–F": 2.12, "Sn–F": 2.38, "Tl–F": 2.84}, "neighbours": {"Tl": "9 F (3 at 2.84, 3 at 2.90 and 3 at 3.31 Å) [3 more F at 3.54 Å]", "Mn": "6 F at 2.12 Å [MnF₆ octahedron]", "Sn": "6 F at 2.38 Å [SnF₆ octahedron, angles 84 to 96°]", "F": "1 Mn at 2.12 Å, 1 Sn at 2.38 Å (Mn–F–Sn 161°) and 3 Tl (1 at 2.84, 1 at 2.90 and 1 at 3.31 Å)"}, "shortest_distances_of_other_pairs_Å": {"Tl–Mn": 3.6, "Tl–Sn": 3.82}, "lowest_mixture_of_other_formulas": [{"formula": "TlMnF3", "space_group": "Pm-3m", "share_of_atoms": 0.5, "formation_energy_eV_per_atom": -2.581, "structure_is_from": "the Materials Project"}, {"formula": "TlSnF3", "space_group": "Cc", "share_of_atoms": 0.5, "formation_energy_eV_per_atom": -2.252, "structure_is_from": "the Materials Project"}], "energy_above_that_mixture_meV_per_atom": 80}, "notes_on_the_results": {"notes": ["Occupations of the d shells' natural orbitals, out of 1 for each spin, with U = 1.7 eV on Mn: Mn, majority 1.00 × 3, 0.99 × 2 and minority 0.07 × 2, 0.02 × 3."]}, "run_times": {"relaxation_and_ground_state": ["The learned potential PET-OMat, first guess at the structure, which DFT may not use (10 atoms): 7 s on 4 vCPUs (AMD EPYC).", "Our DFT code, r²SCAN+U single point, 3 runs (spin-polarised): from 9 s (10 atoms, 4×4×4 k-mesh) to 24 s (20 atoms, 32 k-points, light settings) on 4 vCPUs (Intel Xeon), summing to 44 s.", "Our DFT code, r²SCAN+U single point, 2 runs (20 atoms, 32 k-points, spin-polarised, light settings): 9 to 11 s each on 16 vCPUs (Intel Xeon).", "Our DFT code, r²SCAN+U relaxation, 3 runs (spin-polarised): from 12 s (10 atoms, 6×6×6 k-mesh, 2 steps) to 35 s (20 atoms, 108 k-points, 2 steps) on 16 vCPUs (Intel Xeon), summing to 62 s.", "Our DFT code, r²SCAN+U single point with band energies, 4 runs (20 atoms, spin-polarised): from 8 s (24 k-points, bands at 14 k-points) to 88 s (108 k-points, bands at 135 k-points) on 16 vCPUs, summing to 3.2 min.", "Our DFT code, r²SCAN+U+SOC single point with band energies, 2 runs (20 atoms, 24 k-points): 52 s (bands at 14 k-points) and 99 s (with a search for the band edges over many further k-points) on 16 vCPUs (Intel Xeon).", "Together these used 2.0 vCPU-hours."]}}